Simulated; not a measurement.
{"formula": "La2Pd4AgP3", "space_group": "P-4m2", "property": "optical response and colour of a metal", "method": {"name": "r²SCAN", "program": "dft", "known_error": "In our tests on 21 metals, its reflectance near 633 nm missed the measured one by 4 percentage points in the median, but by 19 to 28 in copper, TiN and AuAl₂, and in an earlier test by 38 in VN."}, "notes": ["The spectrum is that of independent particles, without local fields or spin–orbit coupling. The free electrons' damping isn't calculated, but taken as 0.1 eV. The transitions between bands are smeared by 0.1 eV, and their lifetimes, which would smooth peaks and dips, are left out.", "A reflectance is a flat surface's at normal incidence, and the colour is that of its mirror reflection in daylight. They and ε are means over polarisations. The film is free-standing and has that mean ε, and the sunlight is AM1.5G. The sphere is far smaller than the wavelength, and a value for a range is a mean over photon energy. The dip is the lowest clear local minimum from 390 to 750 nm, and its place is only rough.", "r²SCAN misplaces the f levels of La, so the transitions from or to them are unreliable.", "The lowest plasmon is taken as the first energy at which ε₁ rises through zero with an ε₂ under 2, or under 5 if that zero is sharp. The strongest peak of energy loss can lie far higher. Over 8 eV ε₁ often grazes zero, so the plasmon can be many eV wide, and another zero could have counted. Its energy hasn't been tested against measurement."], "structure": {"cell": {"a": 4.272, "c": 10.188}, "sites": [["La", "2g", 0, 0.5, 0.2425], ["Pd", "1a", 0, 0, 0], ["Pd", "1b", 0.5, 0.5, 0], ["Pd", "2g", 0, 0.5, 0.6428], ["Ag", "1c", 0.5, 0.5, 0.5], ["P", "1d", 0, 0, 0.5], ["P", "2g", 0, 0.5, 0.872]], "relaxed_in": "r²SCAN", "starting_structure": "a calculated one from the Alexandria database"}, "values": {"unscreened_plasma_energy_of_free_electrons_eV": 3.44, "least_unscreened_plasma_energy_over_polarisations_eV": 2.42, "polarisation_of_plasmon_and_onset": "across c", "lowest_plasmon_eV": 13.46, "interband_onset_eV": null, "reflectance_percent": {"450 nm": 43, "550 nm": 40, "633 nm": 43, "650 nm": 44}, "permittivity_at_633_nm": {"ε1": 2.8, "ε2": 12}, "dip_in_reflectance": {"wavelength_nm": 550, "reflectance_percent": 40}, "interband_ε2": {"0.5 eV": 60, "0.75 eV": 23, "1 eV": 20, "1.25 eV": 14, "1.5 eV": 18, "2 eV": 12, "3 eV": 13, "5 eV": 7.5}, "colour_CIELAB": {"L*": 70, "a*": 3, "b*": -2, "C*": 4}, "sunlight_absorbed_by_an_opaque_piece_percent": 51, "daylight_through_a_10_nm_film_percent": 35, "width_of_hyperbolic_range_eV": 0.0, "absorption_of_a_small_sphere_in_water_um2_per_um3": {"400 to 700 nm": 16, "700 to 1350 nm": 7.6}, "mean_interband_ε2_from_800_to_2500_nm": 22}, "ground_state": {"method": "r²SCAN", "program": "dft", "energy_above_hull_meV_per_atom": 141, "magnetic_order": "none"}, "notes_on_the_results": {"notes": ["The free electrons' plasma energy is 3.44 eV (3.8 across c and 2.4 along c). The plasmon is given for light polarised across c, where the crystal conducts best. That polarisation's ε₁ first rises through zero at 1.23 eV, but with an ε₂ of 12 that is too damped to count as a plasmon. The lowest zero that is sharp, or has little loss, is the plasmon at 13.46 eV.", "Up to 8 eV, the mean ε₂ of the transitions between bands has a local peak of 14 at 2.8 eV. For light polarised across c, the ε₂ of the transitions between bands is already over 1 at 0.3 eV, the lowest energy that is looked at, so no onset is given. A clear window, in which it stays under 1 just above the plasmon, is looked for only where the plasmon lies under 5 eV.", "At 633 nm, by axis, ε is 5.2 + 12i across c and −1.9 + 12i along c. Depending on the polarisation, it reflects 40% across c and 49% along c, a contrast of 8 points by the unrounded values.", "Between 0.5 and 5 eV, a small sphere of it in water absorbs with its most prominent peak at 1.24 eV, where its cross-section for each volume is 9.0 μm² per μm³ and ε is 0.19 + 12i for the polarisation that absorbs most. By 5 eV that cross-section has risen further, to 45. The sphere's plasmon needs ε₁ near −3.5 and a small ε₂.", "From 1.51 eV to 2.14 eV, ε₁ is negative for one polarisation and positive for another, and that is the widest of several such stretches. But to count as hyperbolic it has to be larger in size than ε₂ in both, and no such range is 0.05 eV wide. Within that stretch it comes nearest at 1.65 eV, where ε is 5.3 + 15i across c and −7.2 + 20i along c."]}, "run_times": {"this_property": ["r²SCAN single point with independent-particle optics (10 atoms, 294 k-points, 147-point k-mesh for the optics, 165 bands, k·p interpolation between the k-points): 1.8 min on 4 vCPUs (Intel Xeon)."]}}